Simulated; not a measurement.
{"formula": "Tb6CoTe2", "space_group": "Pmc2_1", "property": "a calculation that gave no result", "of": {"calculation": "a slab", "settings": {"faces": 3, "most_electrons": 2100, "hybrid_electrons": 1200, "states": true, "thickness": 12, "hybrid": false}, "face": "(0 1 1)", "cut": "2 of 2"}, "method": {"name": "a slab, for the crystal as relaxed in r²SCAN+rVV10", "program": "our DFT code"}, "notes": ["The remaining notes are on the crystal's structure and ground state.", "Tb is calculated as trivalent, with its 4f electrons held in the core, so their moment and levels are left out. Its PAW file is pslibrary's, regenerated with an added f projector that was set by agreement with VASP.", "The ground state's values with spin–orbit coupling are our DFT code's without it, plus the changes that VASP finds in r²SCAN, since our DFT code can't add it with our PAW files that hold 4f electrons in the core.", "r²SCAN+rVV10 can give a metal moments that are too large, or that the real one lacks, and can choose the wrong order."], "caution": "Some of these results are doubtful; see the notes after them.", "structure": {"cell": {"a": 3.925, "b": 14.325, "c": 8.395}, "sites": [["Tb", "2a", 0, 0.0448, 0], ["Tb", "2a", 0, 0.2498, 0.3856], ["Tb", "2a", 0, 0.4451, 0.9805], ["Tb", "2b", 0.5, 0.1357, 0.6788], ["Tb", "2b", 0.5, 0.2459, 0.0251], ["Tb", "2b", 0.5, 0.3687, 0.6621], ["Co", "2a", 0, 0.2699, 0.8058], ["Te", "2b", 0.5, 0.0825, 0.2952], ["Te", "2b", 0.5, 0.4164, 0.2832]], "relaxed_in": "r²SCAN+rVV10", "starting_structure": "a calculated one from the Materials Project"}, "ground_state": {"method": "r²SCAN+rVV10", "program": "our DFT code", "energy_above_hull_meV_per_atom": 6, "magnetic_order_without_4f_moments": "antiferromagnetic"}, "notes_on_the_results": {"notes": ["Those differ slightly, which adds to the error of any difference between the runs, and can by itself fail a check.", "The slab of (0 1 1) gave no values. A run needed more time or memory than it was given.", "The remaining notes are on the crystal's structure and ground state.", "The crystal's relaxation began in space group P-62m with 9 atoms in the primitive cell, and didn't keep that symmetry.", "Its lanthanide's own metal may have a lower magnetic order or stacking than we have counted, which could raise the energy above the hull slightly."]}, "run_times": {"this_calculation": ["The learned potential PET-OMat, first guess at the structure, which DFT may not use (36 atoms): 9 s on 4 vCPUs (AMD EPYC).", "The learned potential PET-OMat, screening and relaxations of candidate slabs, 4 runs: from 93 s (at most 96 atoms, 1 face) to 3.1 min (at most 109 atoms, 4 faces) on 16 vCPUs, summing to 7.9 min.", "Our DFT code, r²SCAN+rVV10 relaxation in a fixed cell, 2 runs (36 atoms, 50 k-points, spin-polarised, cell with vacuum, 6 steps): 15 to 37 min each on 16 vCPUs (AMD EPYC).", "Our DFT code, r²SCAN+rVV10 relaxation in a fixed cell, 4 runs (72 atoms, 20 k-points, spin-polarised, cell with vacuum): from 11 min (6 steps) to 55 min (13 steps) on 32 vCPUs (AMD EPYC), summing to 2.1 h.", "Our DFT code, r²SCAN+rVV10 single point, 4 runs (36 atoms, spin-polarised): from 15 min (294 k-points) to 26 min (252 k-points) on 16 vCPUs (AMD EPYC), summing to 79 min.", "Our DFT code, r²SCAN+rVV10 single point, 3 runs (72 atoms, 28 k-points, spin-polarised, cell with vacuum): 22 to 31 min each on 32 vCPUs, summing to 75 min.", "Our DFT code, r²SCAN+rVV10 single point, with its SCF unconverged (36 atoms, 98 k-points, spin-polarised, cell with vacuum): 69 min on 16 vCPUs (AMD EPYC).", "Our DFT code, r²SCAN+rVV10 single point (36 atoms, 98 k-points, spin-polarised, cell with vacuum): 1.9 h on 32 vCPUs (Intel Xeon).", "Our DFT code, r²SCAN+rVV10 relaxation in a fixed cell, with its SCF unconverged, 2 runs (72 atoms, 20 k-points, spin-polarised, cell with vacuum): 2.6 to 4.4 h each on 32 vCPUs (AMD EPYC).", "Our DFT code, r²SCAN+rVV10 relaxation in a fixed cell, out of memory (72 atoms, 20 k-points, spin-polarised, cell with vacuum): 11 s on 32 vCPUs (AMD EPYC).", "Together these used 448 vCPU-hours."]}}